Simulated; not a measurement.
{"formula": "Mn12Rh4N", "space_group": "P2/m", "property": "Bader charges", "method": {"name": "r²SCAN, with Bader's analysis of the density", "program": "our DFT code", "known_error": "In our tests on over 100 crystals, our DFT code's and VASP's mean charges of an element differed by 0.01 e in the median, and by about 0.3 e at most, in perchlorates, where our DFT code's match a calculation with all the electrons."}, "notes": ["Sites are numbered by element in the order of the structure's list, and are given only where an element's atoms differ by 0.05 e or more.", "A Bader charge is not an oxidation state: in a salt it's usually smaller, and in an alloy it also counts how the atoms share the space.", "Our own script averages the atoms' charges, and gives any maximum of the density on a bond between two like atoms of a non-metal or metalloid to those atoms.", "Electrons between the atoms, as in an electride, count as an atom's unless the density has a maximum there.", "The remaining notes are on the crystal's structure and ground state.", "r²SCAN can give a metal moments that are too large, or that the real one lacks, and can choose the wrong order.", "r²SCAN's large moments on Mn made several metals' volumes over 5% too large in our tests."], "structure": {"cell": {"a": 4.442, "b": 5.717, "c": 9.115, "beta": 89.1}, "sites": [["Mn", "2m", 0.2765, 0, 0.833], ["Mn", "2n", 0.246, 0.5, 0.3403], ["Mn", "4o", 0.2522, 0.2565, 0.6015], ["Mn", "4o", 0.2401, 0.248, 0.1037], ["Rh", "2m", 0.2448, 0, 0.3622], ["Rh", "2n", 0.2706, 0.5, 0.8538], ["N", "1a", 0, 0, 0]], "relaxed_in": "r²SCAN", "starting_structure": "a calculated one from the Alexandria database"}, "values": {"mean_charges_e": {"Mn": 0.52, "Rh": -1.17, "N": -1.6}, "charges_of_unlike_sites_e": {"Mn1": 0.53, "Mn2": 0.28, "Mn3": 0.47, "Mn4": 0.7}, "mean_basin_volumes_Å3": {"Mn": 12.0, "Rh": 19.4, "N": 9.6}}, "ground_state": {"method": "r²SCAN", "program": "our DFT code", "energy_above_hull_meV_per_atom": 15, "magnetic_order": "ferrimagnetic"}, "run_times": {"this_property": ["Our DFT code, r²SCAN single point with Bader charges (17 atoms, 378 k-points, spin-polarised): 1.7 min on 16 vCPUs (Intel Xeon)."]}}